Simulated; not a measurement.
{"formula": "Gd5Si4", "space_group": "Pnma", "property": "electric field gradients and quadrupole couplings", "method": {"name": "r²SCAN", "program": "dft", "known_error": "In our tests on 74 crystals, none a known magnet or with a U, 83 quadrupole couplings lay typically 10% from the measured ones, but small ones can be far off, and in four salts with nearly degenerate d orbitals Fe's Mössbauer splittings were mostly 1.6 to 3 times too large."}, "notes": ["The gradients are for atoms at rest. Vzz is the tensor's principal value of largest size. A coupling is the size of eQVzz/h, for the isotope's tabulated quadrupole moment Q (Stone, IAEA, INDC(NDS)-0833, 2021). A site's number counts its element's sites in the structure's order.", "Spin–orbit coupling is left out, which can move the gradients at and beside Gd. In our tests it moved some heavy elements' by next to nothing, and Bi's in Bi₂Se₃ by over half.", "The gradient at Gd1, Gd2 and Gd3 is less sure than the known error says: in our tests on three metals, Gd's was 0.4 to 1.6 times the measured one.", "The gradients are those of the magnetic state, whose order, uneven filling of the orbitals or slight distortion can give a site a gradient or an asymmetry that the structure's symmetry forbids. Where it makes a site's atoms differ, the largest is given. An NQR line leaves out the hyperfine field of that order, which would split it.", "The remaining notes are on the crystal's structure and ground state.", "r²SCAN can choose the wrong magnetic order in a metal."], "caution": "Some of these results are doubtful; see the notes after them.", "values": {"sites": {"Gd1": {"Vzz_1e21_V_per_m2": -4.59, "asymmetry": 0.56, "Vzz_axis": "towards a neighbouring Si", "isotope": "155Gd", "quadrupole_coupling_size_MHz": 141, "highest_NQR_line_MHz": 74.1}, "Gd2": {"Vzz_1e21_V_per_m2": 11.3, "asymmetry": 0.28, "Vzz_axis": "towards a neighbouring Si", "isotope": "155Gd", "quadrupole_coupling_size_MHz": 348, "highest_NQR_line_MHz": 176}, "Gd3": {"Vzz_1e21_V_per_m2": -5.96, "asymmetry": 0.8, "Vzz_axis": "towards a neighbouring Si", "isotope": "155Gd", "quadrupole_coupling_size_MHz": 183, "highest_NQR_line_MHz": 101}, "Si1": {"Vzz_1e21_V_per_m2": 2.73, "asymmetry": 0.18}, "Si2": {"Vzz_1e21_V_per_m2": 3.36, "asymmetry": 0.51}, "Si3": {"Vzz_1e21_V_per_m2": 3.25, "asymmetry": 0.77}}}, "structure": {"cell": {"a": 7.553, "b": 14.767, "c": 7.749}, "sites": [["Gd", "4c", 0.1386, 0.25, 0.008], ["Gd", "8d", 0.0339, 0.5983, 0.6837], ["Gd", "8d", 0.186, 0.6223, 0.1798], ["Si", "4c", 0.0189, 0.25, 0.5961], ["Si", "4c", 0.2518, 0.25, 0.3763], ["Si", "8d", 0.1382, 0.041, 0.9748]], "relaxed_in": "r²SCAN", "starting_structure": "a measured one from the Crystallography Open Database"}, "ground_state": {"method": "r²SCAN", "program": "dft", "energy_above_hull_meV_per_atom": 0, "magnetic_order": "ferromagnetic"}, "notes_on_the_results": {"notes": ["At Si1, Si2 and Si3, a coarser mesh of k-points may change the gradient by up to a quarter, or by 0.04 × 10²¹ V/m² where it is small."]}, "run_times": {"this_property": ["r²SCAN single point with electric field gradients, 2 runs (36 atoms, spin-polarised): 2.7 min (64 k-points) and 5.2 min (144 k-points) on 16 vCPUs (AMD EPYC)."]}}